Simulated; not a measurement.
{"formula": "BaSrBiSbO6", "space_group": "R3", "property": "spin–orbit splittings at the band edges", "method": {"name": "r²SCAN with spin–orbit coupling", "program": "dft", "known_error": "In our tests on 11 semiconductors with no atom heavier than tellurium, r²SCAN's split-off energies were typically 5% under the measured ones (in Carrier and Wei, arXiv:cond-mat/0403409), while its gaps are usually too narrow, and its spin splittings have had only one test against measurement (Sakano et al., arXiv:1205.3005)."}, "notes": ["The bands, and so the gap, were made self-consistent with spin–orbit coupling, with no atom moved.", "Coordinates of k are in the reciprocal axes of the conventional cell.", "The remaining notes are on the crystal's structure and ground state.", "With spin–orbit coupling a gap in r²SCAN is usually too narrow, so it needn't be nearer the real one than the gap without."], "structure": {"cell": {"a": 6.05, "c": 14.47}, "sites": [["Ba", "3a", 0, 0, 0], ["Sr", "3a", 0, 0, 0.4884], ["Bi", "3a", 0, 0, 0.7485], ["Sb", "3a", 0, 0, 0.2491], ["O", "9b", 0.0333, 0.5758, 0.9984], ["O", "9b", 0.1036, 0.3654, 0.8382]], "relaxed_in": "r²SCAN", "starting_structure": "a calculated one from the Materials Project"}, "values": {"r²SCAN_gap_without_the_coupling_eV": 2.55, "r²SCAN_gap_with_the_coupling_eV": 2.27, "valence_top_at": "zone-boundary point k = (0, 0.5, 1)", "conduction_bottom_at": "near k = (0.5, −0.01, 0.51)", "valence_spin_splitting_meV": 0, "valence_spin_splitting_coefficient_α_eV_Å": "under 0.05", "conduction_spin_splitting_meV": 5, "conduction_spin_splitting_coefficient_α_eV_Å": 0.24}, "ground_state": {"method": "r²SCAN", "program": "dft", "energy_above_hull_meV_per_atom": 21, "magnetic_order": "none"}, "notes_on_the_results": {"notes": ["Without the coupling, neither edge is a threefold level that lies clear of the other bands, so no split-off energy is given.", "Spins at the valence edge: the band's two branches lie within 1 meV of each other. Near the zone-boundary point k = (0, 0.5, 1) they have no splitting that is linear in k, or one with a coefficient under 0.05 eV Å. The fit gives about 0.030, which is too small to be resolved here.", "Spins at the conduction edge: the band's two branches lie 5.0 meV apart. The edge lies 0.013 Å⁻¹ from the zone-boundary point k = (0.5, 0, 0.5), where time reversal makes them meet, and 1.0 meV lower than the band there. Near that point they part by 2αk, with a linear coefficient α of 0.24 eV Å roughly along [3 2 0], 0.11 roughly along [1 −3 −1], and next to nothing at right angles to both. The spins mix Rashba's pattern with a radial one. Their component along any one axis makes up at most 84% of their squared length, with each direction of k weighted by its splitting squared. The points that are equivalent to it, or nearly, have other axes, and over them all the share is 44%. Rashba's pattern makes up 30% of the spins' squared length, with the same weights.", "The remaining notes are on the crystal's structure and ground state.", "Without spin–orbit coupling, a wide gap in r²SCAN of an oxide of Bi is typically within about 10% of the measured edge of absorption."]}, "run_times": {"this_property": ["r²SCAN+SOC single point with band energies (10 atoms, 4×4×4 k-mesh, with a search for the band edges over many further k-points): 25 s on 16 vCPUs (AMD EPYC)."]}}